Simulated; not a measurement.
{"formula": "La3Mg3TlIn2", "space_group": "P-62m", "property": "plasma frequency and Fermi velocity", "method": {"name": "r²SCAN", "program": "The DFT code and BoltzTraP2 26.3.1", "known_error": "In our tests on 28 metals, its plasma frequencies missed the measured ones by 13% in the median and were mostly too high, most of all in the magnets Fe and FeSn, at 1.7 and 2.6 times the measured."}, "notes": ["BoltzTraP2 interpolated the bands from 190 irreducible k-points. The sums over the Fermi surface are at 300 K, without spin–orbit coupling. The plasma frequency is Drude's, unscreened. All electrons are taken to have one mean free path λ, which isn't calculated. Correlations that make electrons heavier are left out."], "caution": "Some of these results are doubtful; see the notes after them.", "values": {"plasma_frequency_eV": 1.0, "rms_fermi_velocity_1e5_m_per_s": 2.98, "resistivity_times_mean_free_path_1e-16_ohm_m2": 159, "lowest_plasma_frequency_eV": 0.73, "highest_plasma_frequency_eV": 1.39, "resistivity_times_mean_free_path_along_best_axis_1e-16_ohm_m2": 89.0, "resistivity_times_mean_free_path_along_worst_axis_1e-16_ohm_m2": 261}, "structure": {"cell": {"a": 7.849, "c": 4.842}, "sites": [["La", "3f", 0.4253, 0, 0], ["Mg", "3g", 0.7581, 0, 0.5], ["Tl", "1a", 0, 0, 0], ["In", "2d", "1/3", "2/3", 0.5]], "relaxed_in": "r²SCAN", "starting_structure": "a calculated one from the Open Quantum Materials Database"}, "ground_state": {"method": "r²SCAN", "program": "dft", "energy_above_hull_meV_per_atom": 1, "magnetic_order": "none"}, "notes_on_the_results": {"notes": ["The plasma frequency is 0.73 eV in the ab plane and 1.39 along c, with a root mean square of 1.00. On their own k-mesh, these sums have 0.12 states per eV and atom at the Fermi level.", "The resistivity times λ is 261 × 10⁻¹⁶ Ω m² in the ab plane and 89.0 along c, with a harmonic mean of 159.", "In this method it has few carriers, whose number rests on a slight overlap of the bands, so these figures are only rough."]}, "run_times": {"this_property": ["r²SCAN single point with band energies (9 atoms, 200 k-points, bands at 42 k-points): 24 s on 4 vCPUs (Intel Xeon).", "r²SCAN single point with band energies, 4 runs (9 atoms, 200 k-points): from 10 s (bands at 96 k-points) to 94 s (bands at 320 k-points) on 16 vCPUs (Intel Xeon), summing to 2.5 min.", "BoltzTraP2, band interpolation and Boltzmann transport, 3 runs (9 atoms, 6 bands): from 2 s (42 irreducible k-points) to 2 s (190 irreducible k-points) on 4 vCPUs (Intel Xeon), summing to 6 s.", "Together these used 43 vCPU-minutes."]}}